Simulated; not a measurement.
{"formula": "Cs2AgGa3F12", "space_group": "R-3m", "property": "spin–orbit splittings at the band edges", "method": {"name": "r²SCAN with spin–orbit coupling", "program": "dft", "known_error": "In our tests on 11 semiconductors with no atom heavier than tellurium, r²SCAN's split-off energies were typically 5% under the measured ones (in Carrier and Wei, arXiv:cond-mat/0403409), while its gaps are usually too narrow, and its spin splittings have had only one test against measurement (Sakano et al., arXiv:1205.3005)."}, "notes": ["The bands, and so the gap, were made self-consistent with spin–orbit coupling, with no atom moved.", "The crystal has an inversion, which with time reversal keeps every level twofold, so no band's spins are split.", "The remaining notes are on the crystal's structure and ground state.", "r²SCAN puts Cu's and Ag's filled d levels too high, so such a compound's gap is typically 1 to 2 eV too narrow, and can close."], "values": {"r²SCAN_gap_without_the_coupling_eV": 3.35, "r²SCAN_gap_with_the_coupling_eV": 3.25, "valence_top_at": "Γ", "conduction_bottom_at": "Γ", "valence_spin_splitting_meV": 0, "valence_spin_splitting_coefficient_α_eV_Å": 0, "conduction_spin_splitting_meV": 0, "conduction_spin_splitting_coefficient_α_eV_Å": 0}, "structure": {"cell": {"a": 7.357, "c": 18.284}, "sites": [["Cs", "6c", 0, 0, 0.3836], ["Ag", "3a", 0, 0, 0], ["Ga", "9d", 0.5, 0, 0.5], ["F", "18h", 0.1274, 0.8726, 0.1649], ["F", "18h", 0.1642, 0.8358, 0.7331]], "relaxed_in": "r²SCAN", "starting_structure": "a calculated one from the Alexandria database"}, "ground_state": {"method": "r²SCAN", "program": "dft", "energy_above_hull_meV_per_atom": 0, "magnetic_order": "none"}, "notes_on_the_results": {"notes": ["Without the coupling, neither edge is a threefold level that lies clear of the other bands, so no split-off energy is given."]}, "run_times": {"this_property": ["r²SCAN+SOC single point with band energies (18 atoms, 3×3×3 k-mesh, with a search for the band edges over many further k-points): 11 s on 16 vCPUs (AMD EPYC)."]}}